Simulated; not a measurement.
{"formula": "Pt2CrSe6", "space_group": "C2/m", "property": "orbital make-up of the electronic states", "method": {"name": "r²SCAN+rVV10, with Löwdin's projections of the states", "program": "our DFT code", "known_error": "In our tests on 61 crystals, our DFT code and VASP agreed within 0.05 eV on a centre and 1 point on a share nine times in ten, but another choice of orbitals often changes a share by 10 to 60% of itself, and typically moves a centre by 0.1 eV, or by 0.3 for an early metal's d and 0.7 for a metal's p."}, "notes": ["Our DFT code projects the states on free atoms' orbitals, made orthogonal by Löwdin's method, and our own script averages over energy, so counts and shares are approximate.", "A shell's centre is the mean energy of the middle 80% of its filled states, over all its element's atoms, and its marks are the means around their 10% and 90% points. Its count includes its share of the bonds, so a formally empty shell has one too.", "Energies are from the Fermi level, and states are counted down to −12 eV, or −17 for Cr 3d and Se 4p. A shell may have gaps between its marks, so its centre is a mean and needn't be a level. Weight in a distant band can pull a mark far out, and the centre too.", "Densities of states are of both spins, and are converged to about 5%, except beside narrow peaks and in dips. Those at the Fermi level are averaged over about 0.1 eV, so beside a steep edge they take in its tail.", "The rest of the states lies in shells that aren't named, such as most elements' outer s, or in no orbital, as between the atoms. Most metals' empty p shells aren't projected on, so their neighbours' counts and shares take in part of that weight.", "These states are calculated without spin–orbit coupling, which would split Pt 5d and Se 4p.", "The remaining notes are on the crystal's structure and ground state.", "Without a U, r²SCAN+rVV10 can turn an insulating sulfide or selenide with moments into a metal, as r²SCAN did GaV₄S₈ in our tests, though most such metals had no gap in HSE06 either.", "r²SCAN+rVV10 can give a metal moments that are too large, or that the real one lacks, and can choose the wrong order."], "values": {"filled_shells": {"Pt 5d": {"electrons_per_atom": 8.4, "centre_eV": -3.97, "lower_mark_eV": -5.7, "upper_mark_eV": -1.7}, "Cr 3d": {"electrons_per_atom": 4.8, "centre_eV": -1.89, "lower_mark_eV": -4.8, "upper_mark_eV": -0.6}, "Se 4p": {"electrons_per_atom": 4.3, "centre_eV": -3.04, "lower_mark_eV": -5.8, "upper_mark_eV": -0.7}}, "states_at_the_fermi_level_per_eV_per_atom": 0.4, "mean_states_per_eV_per_atom_in_ranges_from_the_fermi_level": {"−1.5 to 0 eV": 0.76, "−0.3 to 0 eV": 0.44, "0 to 0.3 eV": 0.29, "0 to 1.5 eV": 0.22}, "shares_at_the_fermi_level_percent": {"Se 4p": 81, "Pt 5d": 9, "Cr 3d": 8, "the rest": 3}, "states_at_the_fermi_level_per_eV_per_atom_of_its_element": {"Pt 5d": 0.16, "Cr 3d": 0.28, "Se 4p": 0.48}}, "structure": {"cell": {"a": 11.425, "b": 3.69, "c": 10.235, "beta": 115.25}, "sites": [["Pt", "4i", 0.3367, 0, 0.67], ["Cr", "2a", 0, 0, 0], ["Se", "4i", 0.001, 0, 0.7544], ["Se", "4i", 0.3266, 0, 0.4205], ["Se", "4i", 0.3347, 0, 0.914]], "relaxed_in": "r²SCAN+rVV10", "starting_structure": "a calculated one from the Alexandria database"}, "ground_state": {"method": "r²SCAN+rVV10", "program": "our DFT code", "energy_above_hull_meV_per_atom": 39, "magnetic_order": "ferromagnetic"}, "notes_on_the_results": {"notes": ["Within 1.5 eV of the Fermi level the density of states, per eV and atom and averaged over about 0.1 eV, is highest (1.10) at the lower end of that range. Within 1.5 eV of the Fermi level it is lowest (0.004) at +0.75 eV."]}, "run_times": {"this_property": ["Our DFT code, r²SCAN+rVV10 single point with density of states (9 atoms, 10×10×10 k-mesh, 19×19×19 k-mesh for the density of states, spin-polarised): 4.7 min on 16 vCPUs (AMD EPYC)."]}}